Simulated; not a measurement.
{"formula": "VFe", "space_group": "Pm-3m", "property": "phonon spectrum", "method": {"name": "harmonic phonons by finite displacements in r²SCAN", "program": "The DFT code for the forces and phonopy 4.13 for the interpolation, with our own scripts for the force constants and sums", "known_error": "In our tests on crystals that r²SCAN makes magnetic metals, the highest optical frequency at Γ, without any longitudinal shift, was typically 4% from the measured one and at worst 19% (12 crystals), but it gave a stable ferromagnet (hcp Co) a large imaginary mode in two programs."}, "notes": ["The force constants are from frozen waves at 10 distinct wavevectors, on a superlattice that is at least 11 Å across.", "The electrons are smeared by 0.15 eV, which weakens any anomaly that comes from the Fermi surface.", "The sums over the modes are given whether or not the crystal survives to each temperature, and leave out anharmonicity, thermal expansion, the electrons' part and the spins' part.", "The forces are those of its calculated ferrimagnetic order at 0 K.", "The k-points can move a metal's low modes far: in our tests a denser mesh raised one by half in one metal, and made a large imaginary one real in another.", "An instability that the Fermi surface causes between the calculated wavevectors could be missed, as could a weak one to a uniform strain.", "The Debye temperature is that of a Debye spectrum with the same mean frequency, and can lie far from the usual one, which rests on the sound waves.", "The dispersion's lines are in the reciprocal axes of the conventional cell, and run from Γ up to the wave that doubles the primitive cell. A point with * is interpolated, which is least sure for the lowest branches, and can make a real mode imaginary.", "The remaining notes are on the crystal's structure and ground state.", "r²SCAN puts the magnetic metals Cr, Fe and Co too low in energy beside many of their compounds, so one that has been made can seem unstable, most of all where that element is among its competing phases.", "r²SCAN can give a metal moments that are too large, or that the real one lacks, and can choose the wrong order."], "caution": "The crystal's structure or ground state is in some doubt; see the notes after the results.", "values": {"has_imaginary_modes": false, "highest_frequency_cm-1": 302, "optical_frequencies_at_gamma_cm-1": [202, 202, 202], "frequencies_at_zone_boundary_cm-1": {"M": [152, 171, 180, 180, 301, 301], "X": [184, 184, 189, 189, 243, 302], "R": [200, 200, 200, 281, 281, 281]}, "dispersion_cm-1": {"(ζ, 0, 0)": {"ζ = 0": [0, 0, 0, 202, 202, 202], "ζ = 1/8*": [55, 55, 81, 211, 211, 226], "ζ = 1/4": [103, 103, 157, 223, 223, 269], "ζ = 3/8*": [146, 146, 216, 216, 217, 296], "ζ = 1/2": [184, 184, 189, 189, 243, 302]}, "(ζ, ζ, 0)": {"ζ = 0": [0, 0, 0, 202, 202, 202], "ζ = 1/8*": [68, 73, 118, 213, 225, 231], "ζ = 1/4": [127, 133, 197, 207, 246, 251], "ζ = 3/8*": [161, 165, 176, 193, 280, 284], "ζ = 1/2": [152, 171, 180, 180, 301, 301]}, "(ζ, ζ, ζ)": {"ζ = 0": [0, 0, 0, 202, 202, 202], "ζ = 1/8*": [86, 86, 141, 227, 227, 229], "ζ = 1/4": [161, 161, 196, 238, 252, 252], "ζ = 3/8*": [189, 198, 198, 267, 274, 274], "ζ = 1/2": [200, 200, 200, 281, 281, 281]}}, "density_of_states": {"bin_width_cm-1": 20, "percent_of_modes": [0, 0, 0, 1, 1, 2, 3, 6, 15, 21, 12, 10, 8, 8, 12, 0]}, "mean_frequency_cm-1": 208, "mean_frequency_by_element_cm-1": {"V": 229, "Fe": 187}, "debye_temperature_of_the_mean_frequency_K": 399, "widest_gap_cm-1": 0, "zero_point_energy_meV_per_atom": 38.7, "vibrational_free_energy_meV_per_atom": {"50 K": 39, "100 K": 37, "200 K": 24, "298 K": 1, "600 K": -112, "1000 K": -320}, "vibrational_entropy_J_per_K_mol_atoms": {"50 K": 1.0, "100 K": 6.3, "200 K": 18.1, "298 K": 26.8, "600 K": 43.5, "1000 K": 56.0}, "isochoric_heat_capacity_J_per_K_mol_atoms": {"50 K": 3.3, "100 K": 12.6, "200 K": 20.6, "298 K": 22.9, "600 K": 24.4, "1000 K": 24.7}, "isochoric_specific_heat_at_298_K_J_per_g_K": 0.428, "mean_on_site_force_constant_N_per_m": {"V": 166, "Fe": 120}, "rms_displacement_along_one_axis_at_298_K_Å": {"V": 0.064, "Fe": 0.07}, "rms_displacement_along_one_axis_at_0_K_Å": {"V": 0.04, "Fe": 0.041}}, "structure": {"cell": {"a": 2.935}, "sites": [["V", "1a", 0, 0, 0], ["Fe", "1b", 0.5, 0.5, 0.5]], "relaxed_in": "r²SCAN", "starting_structure": "a measured one from the Crystallography Open Database"}, "ground_state": {"method": "r²SCAN", "program": "dft", "energy_above_hull_meV_per_atom": 55, "magnetic_order": "ferrimagnetic"}, "notes_on_the_results": {"notes": ["The zone's boundary is listed only where a wave doubles the cell. The softest mode there has 100% of its kinetic energy on Fe. Fe moves furthest.", "The spectrum has no gap wider than 6 cm⁻¹.", "The remaining notes are on the crystal's structure and ground state.", "Learned potentials relaxed some other structures of this formula and put them higher, and DFT didn't calculate them, so one may still be lower."]}, "run_times": {"this_property": ["r²SCAN single point (2 atoms, 8,192 k-points, spin-polarised): 18 s on 4 vCPUs (AMD EPYC).", "r²SCAN single point, 11 runs (spin-polarised): from 27 s (4 atoms, 4,096 k-points) to 3.3 min (8 atoms, 2,048 k-points) on 16 vCPUs (AMD EPYC), summing to 21 min.", "phonopy, phonon spectrum and thermal properties from given force constants (2 atoms): 2 s on 4 vCPUs (Intel Xeon).", "phonopy, phonon density of states from given force constants (2 atoms): 2 s on 4 vCPUs (Intel Xeon).", "phonopy, phonon dispersion from given force constants (2 atoms): 2 s on 4 vCPUs (Intel Xeon).", "Together these used 5.5 vCPU-hours."]}}